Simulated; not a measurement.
{"formula": "Cs3RbMo2O8", "space_group": "P-3m1", "property": "spin–orbit splittings at the band edges", "method": {"name": "r²SCAN with spin–orbit coupling", "program": "dft", "known_error": "In our tests on 11 semiconductors with no atom heavier than tellurium, r²SCAN's split-off energies were typically 5% under the measured ones (in Carrier and Wei, arXiv:cond-mat/0403409), while its gaps are usually too narrow, and its spin splittings have had only one test against measurement (Sakano et al., arXiv:1205.3005)."}, "notes": ["The bands, and so the gap, were made self-consistent with spin–orbit coupling, with no atom moved.", "The crystal has an inversion, which with time reversal keeps every level twofold, so no band's spins are split.", "The remaining notes are on the crystal's structure and ground state.", "In a wide-gap oxide of Ti, V, Nb, Ta, Mo or W, the gap in r²SCAN is typically 0 to 15% below the measured edge of absorption, by our tests."], "values": {"r²SCAN_gap_without_the_coupling_eV": 5.02, "r²SCAN_gap_with_the_coupling_eV": 5.01, "valence_top_at": "Γ", "conduction_bottom_at": "M", "valence_spin_splitting_meV": 0, "valence_spin_splitting_coefficient_α_eV_Å": 0, "conduction_spin_splitting_meV": 0, "conduction_spin_splitting_coefficient_α_eV_Å": 0}, "structure": {"cell": {"a": 6.561, "c": 8.489}, "sites": [["Cs", "1a", 0, 0, 0], ["Cs", "2d", "1/3", "2/3", 0.3341], ["Rb", "1b", 0, 0, 0.5], ["Mo", "2d", "1/3", "2/3", 0.7903], ["O", "2d", "1/3", "2/3", 0.997], ["O", "6i", 0.1872, 0.8128, 0.7163]], "relaxed_in": "r²SCAN", "starting_structure": "a calculated one from the Alexandria database"}, "ground_state": {"method": "r²SCAN", "program": "dft", "energy_above_hull_meV_per_atom": 1, "magnetic_order": "none"}, "notes_on_the_results": {"notes": ["Without the coupling, neither edge is a threefold level that lies clear of the other bands, so no split-off energy is given."]}, "run_times": {"this_property": ["r²SCAN+SOC single point with band energies (14 atoms, 36 k-points, with a search for the band edges over many further k-points): 13 s on 16 vCPUs (Intel Xeon)."]}}